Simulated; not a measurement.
{"film": "amorphous In–Zn oxide (In:Zn = 5:1)", "defect": "an oxygen vacancy", "method": "Plane-wave PAW DFT in VASP 6.6.1, with the potentials In_d, Ga_d_GW, Zn, O and H, at 450 eV, in a periodic amorphous cell of about 72 metal atoms, made self-consistent at the one k-point (¼, ¼, ¼). Each run begins with a rough one in PBEsol, which in a charged cell gives a BRMIX warning, as it starts from neutral atoms. Every run is a single point at a structure that r²SCAN relaxed in our DFT code, in a cell that a learned potential had quenched. A defect's structure is a minimum from a search about one site. It needn't be the lowest there, nor its charge the stable one. The cell has one defect for about 100 O, and a uniform background cancels any charge. Its O are matched to the perfect film's by the least movement, which also names any vacant site, and a distance from the defect is from the nearest of that site and its H. r²SCAN and LAK are meta-GGAs, and HSE06 is a screened hybrid. A shift is a core electron's binding energy, as XPS sees it, less its element's mean in the perfect cell. An initial-state shift has no hole, and is that of the depth of r²SCAN's 1s level, for the metals too. A shift with the hole comes from the cost in total energy of taking an electron from one atom's O 1s, In 3d, Ga 2p or Zn 2p shell and out of the cell, while the valence electrons relax, without spin, and the atoms and the other core electrons are held. That cost less the 1s level's depth is set against its mean over eight O, or two atoms of that metal, drawn at random from the perfect cell, and the difference is added to the initial-state shift. A defect's cell is aligned with the perfect one on the levels of the half of the atoms that lie furthest from the defect. The atoms described are any hydroxyl's O, the nearest metal to any H on metal and, where electrons are trapped, the nearby metal or pair of metals whose spheres gain most s electrons in r²SCAN. Beside an H, those must also match the metals that hold the electrons in our DFT code. If that leaves no O or no metal, the most changed one is added, which is that within 4 Å whose 1s level the defect moves most, up or down. In, Ga and Zn count as bonded to O within 2.65, 2.35 and 2.5 Å, and to H within 2.45, 2.2 and 2.25, and H to O within 1.3.", "film's_making": "The film is modelled by 7 cubic, periodic and stoichiometric cells of 174 atoms, with no surface and no hydrogen of their own. A learned potential cooled each from a melt, at 30 K/ps from 1,900 to 700 K, at no pressure. Most compositions were cooled more slowly, but those like this one then tend to crystallise. 1 more of this film's cells was dropped for beginning to crystallise. r²SCAN relaxed the cells to zero pressure, though a cube keeps a shear stress of about 1 GPa, and aged them: it put a vacancy (neutral, and +2) or a proton at each O, or a hydride beside each metal atom, relaxed, undid that and relaxed again, and kept any form that was over 0.04 eV lower with no O–O or metal–metal bond. A wider search can still find lower ones. A sputtered or ALD film isn't made so, and its structure may differ.", "known_errors": "An initial-state shift can have the wrong sign beside a defect: in our first 450 or so defects, r²SCAN's hole added 0.4 to 1.0 eV at a hydroxyl, and took 0.3 to 1.0 eV from a metal with trapped electrons, 0.2 ± 0.1 from a hydride's metal and 0.1 ± 0.2 from an O beside a vacancy. Beside a charged defect that was alone, with no free carriers, the shifts would be roughly 0.2 eV higher for each positive charge and lower for each negative one, which can be 100% of them, and that isn't added. The few drawn atoms leave the zero of the shifts with a hole unsure by about 0.04 eV, or 8% of a shift of 0.5 eV. In five defects' cells, a cutoff of 600 eV or four k-points moved r²SCAN's shifts by at most 0.01 eV, or 2% of their mean size. Between gases, such shifts were within about 5% of those of PySCF with all electrons, though each metal had only two or three gases. No larger cell was tried, and no second code has repeated a film.", "lab_check": "Against hydroxyls' measured O 1s shifts in eight crystalline hydroxides and oxyhydroxides, r²SCAN's were 14% (0.16 eV) off on average, mostly too small, which passes our bar of 25%. LAK's and HSE06's were 12% off. In amorphous InGaZnO₄, ZnGa₂O₄ and ZnAl₂O₄, seven separations of O 1s from a metal's line, less the same in that metal's own oxide, were 92% (0.23 eV) off in r²SCAN, which misses that bar, though the sources themselves scatter by 0.1 to 0.3 eV. The shifts of metal–metal bonds in GaSe and InSe had the right sign and were 33% too small, but are too few for a test. No shift at a vacancy or a hydride was checked.", "series": "XPS shifts: oxygen vacancies in amorphous In–Zn oxide (In:Zn = 5:1)", "cell": {"name": "cell 1, site 140", "atoms_with_no_defect": "In60 Zn12 O102", "side_Å": 13.3, "film's_density_g/cm³": 6.63}, "charge": "0", "metals_about_the_vacant_site_in_the_perfect_film": "In3Zn", "atoms_within_4_Å_of_the_defect_or_described_below,_by_their_numbers_in_this_cell,_xyz_in_Å": "the vacant site: 0.00 0.00 0.00; In 29: 0.26 -0.91 -1.58; Zn 67: 1.62 0.69 1.69; In 37: -1.61 -1.93 0.69; In 55: 1.23 2.25 -0.94; O 104: -0.18 1.74 2.16; O 98: -2.54 1.12 -0.54; O 142: 1.77 0.65 -2.14; O 159: 2.61 -0.91 0.90; O 93: -0.15 -2.93 -0.55; In 13: -2.11 1.61 1.38; O 157: 0.17 -2.30 2.06; O 83: -2.27 -0.38 2.10; O 121: 2.74 1.67 0.35; In 0: 1.68 -2.78 0.54; O 136: 2.31 -1.88 -1.54; O 134: -0.31 3.46 -0.40; O 127: -0.70 1.71 -3.06; In 11: 3.45 -0.13 -0.94; O 152: -2.93 -1.94 -0.91; In 54: -0.79 -0.12 3.60; O 163: -0.69 -1.56 -3.28; O 168: 1.41 0.01 3.52; In 43: -2.09 2.90 -1.50", "about_this_form": ["In r²SCAN this form's highest filled level lies over the conduction edge or within 0.3 eV of it, so in a larger cell the band may take its electrons.", "In 55 gains under 0.2 e of Bader charge in our DFT code's r²SCAN, or a tenth of the two trapped electrons, so it isn't counted as sharing them."], "atoms": [{"line": "O 1s of atom 121", "is": "the most changed O within 4 Å", "neighbours_(and_how_many_O_each_metal_has)": "Zn at 2.00 Å (4 O), In at 2.06 Å (4 O), In at 2.18 Å (6 O), In at 2.33 Å (6 O)", "from_the_defect_Å": 3.22, "in_the_perfect_film": "Zn at 2.05 Å (5 O), In at 2.12 Å (6 O), In at 2.20 Å (6 O), In at 2.28 Å (6 O)", "moved_from_there_Å": 0.18, "initial-state_shift_in_r²SCAN_eV": 0.64, "of_which_the_change_from_the_perfect_film_eV": 0.5, "shift_with_the_hole_eV": {"r²SCAN": 0.51, "LAK": 0.48, "HSE06": 0.49}}, {"line": "In 3d of atom 29", "is": "a metal with a share of the trapped electrons", "neighbours": "O at 2.05, 2.24, 2.27 and 2.31 Å; nearest metal In at 3.12 Å", "from_the_defect_Å": 1.84, "in_the_perfect_film": "O at 2.01, 2.13, 2.15, 2.15 and 2.20 Å; nearest metal In at 3.16 Å", "moved_from_there_Å": 0.33, "s_electrons_gained_in_r²SCAN": 0.14, "initial-state_shift_in_r²SCAN_eV": 0.5, "of_which_the_change_from_the_perfect_film_eV": 0.25, "shift_with_the_hole_eV": {"r²SCAN": -0.48, "LAK": -0.52, "HSE06": -0.61}}, {"line": "In 3d of atom 55", "is": "a metal that gains s electrons but holds little of the trapped ones", "neighbours": "O at 2.04, 2.06, 2.08 and 2.13 Å; nearest metal In at 3.02 Å", "from_the_defect_Å": 2.73, "in_the_perfect_film": "O at 2.06, 2.12, 2.12, 2.26, 2.36 and 2.58 Å; nearest metal Zn at 2.92 Å", "moved_from_there_Å": 0.44, "s_electrons_gained_in_r²SCAN": 0.05, "initial-state_shift_in_r²SCAN_eV": 0.67, "of_which_the_change_from_the_perfect_film_eV": 0.33, "shift_with_the_hole_eV": {"r²SCAN": 0.37, "LAK": 0.31, "HSE06": 0.36}}], "other_atoms_within_4_Å": {"columns": "the atom (and its neighbours), its distance from the defect in Å, its initial-state shift in r²SCAN, and the change in that from the perfect film, in eV", "rows": ["Zn 67 (4 O, was 5 O) 2.44 0.87 0.74", "In 37 (5 O, was 6 O) 2.61 0.15 0.13", "O 104 (In3Zn) 2.78 0.81 0.43", "O 98 (In3) 2.83 0.22 0.28", "O 142 (In4) 2.85 0.40 0.18", "O 159 (In3Zn) 2.91 0.36 0.25", "O 93 (In4) 2.99 0.52 -0.10", "In 13 (4 O) 2.99 0.43 0.28", "O 157 (In4) 3.09 0.00 0.11", "O 83 (In4) 3.11 0.88 0.19", "In 0 (5 O) 3.29 0.28 0.02", "O 136 (In4) 3.35 0.16 -0.05", "O 134 (In3) 3.50 0.49 0.14", "O 127 (In4, was In5) 3.57 0.01 0.00", "In 11 (6 O) 3.58 0.46 0.17", "O 152 (In3) 3.63 -0.43 0.08", "In 54 (5 O) 3.69 0.20 0.18", "O 163 (In3) 3.70 -0.01 -0.17", "O 168 (In2Zn2) 3.79 0.35 0.03", "In 43 (6 O) 3.87 0.02 0.15"]}, "initial-state_shifts_in_r²SCAN_of_the_cell's_101_O": {"mean_change_from_the_perfect_film_of_the_14_within_4_Å_eV": 0.13, "greatest_eV": {"here": 0.88, "at_the_same_sites_in_the_perfect_film": 0.69}, "number_over_+0.8_eV": {"here": 2, "at_the_same_sites_in_the_perfect_film": 0}}, "mean_seconds_for_one_hole_on_16_vCPUs,_with_the_last_two_starting_from_r²SCAN's_orbitals": {"the start in PBEsol": 240, "r²SCAN": 358, "LAK": 530, "HSE06": 2290}, "run_times": ["r²SCAN ground state, with core levels and field gradients, in VASP, 2 runs (173 to 174 atoms): 669 to 740 s each on 16 vCPUs (AMD EPYC).", "single points with a core hole in r²SCAN, then LAK, then HSE06, in VASP, 3 runs (173 atoms): 3,281 to 3,603 s each on 16 vCPUs (AMD EPYC, Intel Xeon).", "LAK ground state, with core levels and field gradients, in VASP (173 atoms): 925 s on 16 vCPUs (Intel Xeon).", "HSE06 ground state, with core levels and field gradients, in VASP (173 atoms): 3,558 s on 16 vCPUs (AMD EPYC)."]}